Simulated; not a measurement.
{"formula": "LaAl3", "space_group": "P6_3/mmc", "property": "relaxed structure and ground state", "method": {"name": "BEEF-vdW", "program": "VASP 6.6.1", "in_general": "The crystal is relaxed with density functional theory in VASP, a plane-wave PAW code, using BEEF-vdW, a nonlocal van der Waals functional that was trained on molecules, solids and surfaces, with spin. DFT starts from a learned potential's guess (PET-MAD or PET-OMat) where that lies near the starting structure, and from the starting structure too where the guess goes far. A few collinear magnetic orders are tried wherever a moment survives, and the relaxation keeps the starting symmetry unless such an order lowers it. All this is at 0 K, for perfectly ordered crystals, without zero-point energy, spin–orbit coupling or a Hubbard U. VASP gives the energies, forces and stresses, and our own optimiser moves the atoms and the cell, with the stress corrected for the finite cutoff."}, "structure": {"cell": {"a": 6.699, "c": 4.599}, "sites": [["La", "2c", "1/3", "2/3", 0.25], ["Al", "6h", 0.8621, 0.7242, 0.25]], "relaxed_in": "BEEF-vdW", "starting_structure": "a calculated one from the Materials Project", "before_relaxation": {"space_group": "P6_3/mmc", "cell": {"a": 6.695, "c": 4.622}, "sites": [["La", "2c", "1/3", "2/3", 0.25], ["Al", "6h", 0.8645, 0.729, 0.25]]}}, "values": {"volume_Å3_per_atom": 22.35, "density_g_per_cm3": 4.08, "formation_energy_eV_per_atom": -0.445, "band_gap_eV": 0.0, "magnetic_order": "none"}, "notes_on_the_results": {"notes": ["Relaxed LaAl₃: space group P6_3/mmc, 8 atoms in the primitive cell, 22.35 Å³ per atom, 4.08 g/cm³", "Neighbours: La has 12 Al (6 at 3.23 and 6 at 3.37 Å) [distorted anticuboctahedron]. Al has 6 Al (2 at 2.77 and 4 at 2.80 Å) and 4 La (2 at 3.23 and 2 at 3.37 Å).", "Formation energy: −0.445 eV per atom, from double hcp La (space group P6_3/mmc) and fcc Al (space group Fm-3m).", "Magnetism: no moments survive from a start with parallel spins.", "Band gap (BEEF-vdW): none, so it is a metal. The density of states at the Fermi level, averaged over about 0.1 eV, is 0.39 per eV per atom."]}, "run_times": {"this_calculation": ["VASP, BEEF-vdW single point, 2 runs (8 atoms): 28 s (36 k-points, spin-polarised, light settings) and 36 s (324 k-points) on 16 vCPUs (Intel Xeon).", "The learned potential PET-OMat, finite-difference Hessian to precondition DFT's relaxation, 2 runs (8 atoms): 7 to 9 s each on 4 vCPUs (AMD EPYC).", "VASP, BEEF-vdW relaxation, 2 runs (8 atoms): 2.1 min (175 k-points, 6 steps) and 2.1 min (324 k-points, 4 steps) on 16 vCPUs.", "VASP, BEEF-vdW single point with band energies (8 atoms, 324 k-points, bands at 78 k-points): 70 s on 16 vCPUs (AMD EPYC).", "Together these used 1.7 vCPU-hours."]}}